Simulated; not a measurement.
{"formula": "NiIrSn2", "space_group": "Pmma", "property": "optical response and colour of a metal", "method": {"name": "r²SCAN", "program": "dft", "known_error": "In our tests on 21 metals, its reflectance near 633 nm missed the measured one by 4 percentage points in the median, but by 19 to 28 in copper, TiN and AuAl₂, and in an earlier test by 38 in VN."}, "notes": ["The spectrum is that of independent particles, without local fields or spin–orbit coupling. The free electrons' damping isn't calculated, but taken as 0.1 eV. The transitions between bands are smeared by 0.1 eV, and their lifetimes, which would smooth peaks and dips, are left out.", "A reflectance is a flat surface's at normal incidence, and the colour is that of its mirror reflection in daylight. They and ε are means over polarisations. The film is free-standing and has that mean ε, and the sunlight is AM1.5G. The sphere is far smaller than the wavelength, and a value for a range is a mean over photon energy.", "The lowest plasmon is taken as the first energy at which ε₁ rises through zero with an ε₂ under 2, or under 5 if that zero is sharp. The strongest peak of energy loss can lie far higher. Over 8 eV ε₁ often grazes zero, so the plasmon can be many eV wide, and another zero could have counted. Its energy hasn't been tested against measurement."], "caution": "The crystal's structure or ground state is in some doubt; see the notes after the results.", "structure": {"cell": {"a": 5.462, "b": 3.942, "c": 6.836}, "sites": [["Ni", "2a", 0, 0, 0], ["Ir", "2d", 0, 0.5, 0.5], ["Sn", "2e", 0.25, 0, 0.3226], ["Sn", "2f", 0.25, 0.5, 0.8414]], "relaxed_in": "r²SCAN", "starting_structure": "a guess, made by putting other elements into a known structure and scaling its cell"}, "values": {"unscreened_plasma_energy_of_free_electrons_eV": 5.59, "least_unscreened_plasma_energy_over_polarisations_eV": 4.85, "polarisation_of_plasmon_and_onset": "along b", "lowest_plasmon_eV": 15.76, "interband_onset_eV": null, "reflectance_percent": {"450 nm": 47, "550 nm": 54, "633 nm": 57, "650 nm": 58}, "permittivity_at_633_nm": {"ε1": -6.2, "ε2": 14}, "interband_ε2": {"0.5 eV": 48, "0.75 eV": 42, "1 eV": 31, "1.25 eV": 23, "1.5 eV": 21, "2 eV": 14, "3 eV": 11, "5 eV": 9.2}, "plasmonic_quality_−ε1/ε2_at_633_nm": 0.43, "colour_CIELAB": {"L*": 79, "a*": 0, "b*": 7, "C*": 7}, "sunlight_absorbed_by_an_opaque_piece_percent": 38, "daylight_through_a_10_nm_film_percent": 32, "width_of_hyperbolic_range_eV": 0.0, "absorption_of_a_small_sphere_in_water_um2_per_um3": {"400 to 700 nm": 18, "700 to 1350 nm": 5.9}, "mean_interband_ε2_from_800_to_2500_nm": 32}, "ground_state": {"method": "r²SCAN", "program": "dft", "energy_above_hull_meV_per_atom": 64, "magnetic_order": "none"}, "notes_on_the_results": {"notes": ["The free electrons' plasma energy is 5.59 eV (4.9 along a, 6.3 along b and 5.5 along c). The plasmon is given for light polarised along b, where the crystal conducts best. With the transitions between bands, the lowest plasmon lies at 15.76 eV, where that polarisation's ε₁ rises through zero and ε₂, with the free electrons' part, is 0.97.", "For light polarised along b, the ε₂ of the transitions between bands is already over 1 at 0.3 eV, the lowest energy that is looked at, so no onset is given. A clear window, in which it stays under 1 just above the plasmon, is looked for only where the plasmon lies under 5 eV.", "At 633 nm, by axis, ε is 5.0 + 10i along a, −9.2 + 17i along b and −15 + 16i along c. Depending on the polarisation, it reflects 37% along a, 64% along b and 72% along c, a contrast of 35 points.", "The absorption of a small sphere of it in water has no strong, clear peak between 0.5 and 5 eV, but rises to 60 μm² per μm³ by 5 eV. The sphere's plasmon needs ε₁ near −3.5 and a small ε₂.", "From 1.38 eV to 4.83 eV, ε₁ is negative for one polarisation and positive for another. But to count as hyperbolic it has to be larger in size than ε₂ in both, and no such range is 0.05 eV wide. Within that stretch it comes nearest at 2.20 eV, where ε is 7.0 + 12i along a, −8.1 + 15i along b and −8.3 + 12i along c.", "The remaining notes are on the crystal's structure and ground state.", "The crystal's relaxation began in space group Pmc2_1 with 8 atoms in the primitive cell, and ended within 0.03 Å of the higher symmetry of space group Pmma.", "The crystal lies 64 meV per atom above another structure of this formula, one built by analogy with a form of NiIrGe₂, in space group Pnnm."]}, "run_times": {"this_property": ["r²SCAN single point with independent-particle optics (8 atoms, 420 k-points, 210-point k-mesh for the optics, 130 bands, k·p interpolation between the k-points): 3.4 min on 4 vCPUs (Intel Xeon)."]}}